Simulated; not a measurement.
{"formula": "ScRuRhIn", "space_group": "Pmmm", "property": "electron–phonon coupling and superconductivity", "method": {"name": "Harmonic phonons and their coupling to the electrons by linear response in r²SCAN, without spin–orbit coupling, and then the isotropic Eliashberg equations, with an assumed μ* of 0.13, the conventional value (arXiv:cond-mat/9604124), which we take at the phonons' root mean square energy", "program": "dft", "known_error": "In our tests on 39 superconductors it gave 0.3 to 5.5 times the measured transition temperature, and typically 1.3 times, on 20 its λ was typically 1.5 times the value inferred from experiment, and a few metals that hardly superconduct, or don't, got transitions of up to 12 K."}, "notes": ["The mesh of phonons stands for a supercell 11 Å wide. The electrons' smearing of 0.4 eV, with which the phonons were calculated, can hide a weak charge-density wave. For the sums over the Fermi surface, the phonons and their coupling were interpolated onto a much denser mesh.", "A transition temperature of zero means that none was found down to 0.1 K."], "structure": {"cell": {"a": 3.282, "b": 4.444, "c": 4.467}, "sites": [["Sc", "1a", 0, 0, 0], ["Ru", "1f", 0.5, 0.5, 0], ["Rh", "1d", 0.5, 0, 0.5], ["In", "1g", 0, 0.5, 0.5]], "relaxed_in": "r²SCAN", "starting_structure": "a calculated one from the Alexandria database"}, "values": {"electron_phonon_coupling_lambda": 0.16, "lambda_by_the_element_that_moves": {"Sc": 0.03, "Ru": 0.04, "Rh": 0.05, "In": 0.04}, "three_lowest_branches_share_of_lambda_percent": 46, "most_strongly_coupled_share_of_the_zone_that_gives_half_of_lambda_percent": 42, "superconducting_temperature_K": 0.0, "superconducting_temperature_at_other_mu_star_K": {"0.10": 0, "0.16": 0}, "superconducting_temperature_anisotropic_K": 0.0, "sommerfeld_coefficient_with_phonon_enhancement_mJ_per_K2_per_mol_of_formula_units": 4.9, "states_of_both_spins_at_fermi_level_per_eV_per_atom": 0.44, "plasma_energy_eV": 4.7, "root_mean_square_fermi_speed_1e6_m_per_s": 0.55, "coupling_weighted_logarithmic_mean_phonon_energy_meV": 16, "coupling_weighted_root_mean_square_phonon_energy_meV": 19, "lambda_times_mean_square_phonon_energy_meV2": 57, "phonon_energy_below_which_half_of_lambda_lies_meV": 16, "highest_phonon_energy_meV": 37}, "ground_state": {"method": "r²SCAN", "program": "dft", "energy_above_hull_meV_per_atom": 1, "magnetic_order": "none"}, "notes_on_the_results": {"notes": ["With an eighth of the points on the mesh for the Fermi surface, λ comes out within 1%. The full mesh's density of states is within 3% of the converged one. The phonons' own mesh wasn't refined."]}, "run_times": {"this_property": ["r²SCAN single point (4 atoms, 128 k-points): 4 s on 4 vCPUs (Intel Xeon).", "r²SCAN relaxation (4 atoms, 588 k-points, 4 steps): 16 s on 4 vCPUs (Intel Xeon).", "r²SCAN relaxation (4 atoms, 3,146 k-points, 4 steps): 15 s on 16 vCPUs (Intel Xeon).", "r²SCAN DFPT electron–phonon coupling with its ground state, Boltzmann resistivity and Eliashberg equations (4 atoms, 432 k-points, 16-point q-mesh, 8,192-point fine k- and q-mesh): 20 min on 16 vCPUs (Intel Xeon).", "Together these used 5.3 vCPU-hours."]}}